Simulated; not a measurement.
{"formula": "TlPbSeI", "space_group": "R3m", "property": "relaxed structure and formation energy", "method": {"name": "r²SCAN+rVV10", "program": "dft"}, "notes": ["A learned potential took the relaxation's first steps, and DFT finished it. No distortion of lower symmetry was looked for, except any that an order of spins or orbitals brings, so the crystal may be unstable against one.", "The values with spin–orbit coupling rest on a further run, with no atom moved. All the others leave it out. In our tests on four compounds of Pb, formation energies lay 0.12 eV per atom below measured enthalpies on average without the coupling, and 0.03 below with it.", "The hull is built from a list of measured and predicted phases of these elements, in the same method. Most of those were relaxed by a learned potential and then loosely by DFT, which in a few left the potential's cell as it was.", "Without spin–orbit coupling, which lowers free atoms of Tl, Pb, Bi and Po, the cohesive energy is too high.", "Our list of phases has no other structure of this formula, so none was compared.", "Without spin–orbit coupling, the gap in r²SCAN+rVV10 of a compound of Pb, Bi or Po can be far wider than the real one, as it is in PbTe and Bi₂Te₃.", "With spin–orbit coupling a gap in r²SCAN+rVV10 is usually too narrow, so it needn't be nearer the real one than the gap without."], "values": {"formation_energy_eV_per_atom": -0.643, "energy_above_hull_meV_per_atom": 54, "cohesive_energy_eV_per_atom": 3.05, "band_gap_eV": 1.06, "gap_is_direct": false, "least_direct_gap_eV": 1.4, "density_g_per_cm3": 7.38, "volume_Å3_per_atom": 34.73, "magnetic_order": "none", "formation_energy_with_spin_orbit_eV_per_atom": -0.551, "band_gap_with_spin_orbit_eV": 0.67, "least_direct_gap_with_spin_orbit_eV": 0.88, "dimensions_of_bonding": 3, "is_polar": true, "nearest_neighbours_Å": {"Pb–Se": 2.97, "Tl–Se": 3.22, "Pb–I": 3.4}, "neighbours": {"Tl": "3 Se at 3.22 Å and 3 I at 3.56 Å [TlSe₃I₃ trigonal prism]", "Pb": "3 Se at 2.97 Å and 3 I at 3.40 Å [PbSe₃I₃ octahedron, angles 81 to 96°]", "Se": "3 Pb at 2.97 Å and 3 Tl at 3.22 Å", "I": "3 Pb at 3.40 Å and 3 Tl at 3.56 Å"}, "lowest_mixture_of_other_formulas": [{"formula": "TlI", "space_group": "Cmcm", "share_of_atoms": 0.5, "formation_energy_eV_per_atom": -0.724, "structure_is_from": "the Materials Project"}, {"formula": "PbSe", "space_group": "Fm-3m", "share_of_atoms": 0.5, "formation_energy_eV_per_atom": -0.669, "structure_is_from": "the Materials Project"}], "energy_above_that_mixture_meV_per_atom": 54}, "structure": {"cell": {"a": 4.413, "c": 24.715}, "sites": [["Tl", "3a", 0, 0, 0], ["Pb", "3a", 0, 0, 0.1916], ["Se", "3a", 0, 0, 0.5869], ["I", "3a", 0, 0, 0.7675]], "relaxed_in": "r²SCAN+rVV10", "before_relaxation": {"source": "a calculated one from the Alexandria database", "space_group": "R3m", "cell": {"a": 4.503, "c": 24.887}, "sites": [["Tl", "3a", 0, 0, 0], ["Pb", "3a", 0, 0, 0.1924], ["Se", "3a", 0, 0, 0.5873], ["I", "3a", 0, 0, 0.7694]]}}, "notes_on_the_results": {"notes": ["Through its 3 Se and 3 I, Tl shares a face with 1 Pb, edges with 6 Tl and 3 Pb, and corners with 9 Pb. Through its 3 Se and 3 I, Pb shares a face with 1 Tl, edges with 3 Tl and 6 Pb, and corners with 9 Tl.", "The formation energy is relative to hcp Tl, fcc Pb, trigonal Se and solid I₂.", "No moments survive from a start with parallel spins.", "The band gap is indirect, from Γ to the zone-boundary point k = (0.5, 0, 0.5). The least direct gap lies at Γ. Here k is in the reciprocal axes of the conventional cell."], "on_the_method": {"known_error": "On compounds with a large volume per atom in our tests, it missed measured formation enthalpies by 0.06 eV per atom and volumes by 1.7% on average. Its competing phases and elements may have used any of our builds. Put on one zero, their energies agreed within 0.13 meV per atom in nine of ten, but about one magnetic run in fifty ended in another state."}}, "run_times": {"relaxation_and_ground_state": ["The learned potential PET-MAD, first guess at the structure, which DFT may not use (4 atoms): 12 s on 4 vCPUs (AMD EPYC).", "r²SCAN+rVV10 single point, 2 runs (4 atoms): 7 s (49 k-points) and 8 s (64 k-points, spin-polarised) on 4 vCPUs (Intel Xeon).", "r²SCAN+rVV10 relaxation, 2 runs (4 atoms): 19 s (64 k-points, 7 steps) and 28 s (338 k-points, 5 steps) on 4 vCPUs (Intel Xeon).", "r²SCAN+rVV10 single point with band energies, 2 runs (4 atoms, 75 k-points): 9 s (bands at 8 k-points) and 12 s (bands at 51 k-points) on 4 vCPUs (Intel Xeon).", "r²SCAN+rVV10+SOC single point with band energies (4 atoms, 49 k-points, bands at 8 k-points): 15 s on 4 vCPUs (Intel Xeon).", "r²SCAN+rVV10+SOC single point with band energies (4 atoms, 49 k-points, with a search for the band edges over many further k-points): 7 s on 16 vCPUs (Intel Xeon).", "Together these used 9.2 vCPU-minutes."]}}